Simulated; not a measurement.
{"formula": "Ba3Sr12In", "space_group": "P4/mmm", "property": "orbital make-up of the electronic states", "method": {"name": "r²SCAN, with Löwdin's projections of the states", "program": "our DFT code", "known_error": "In our tests on 61 crystals, our DFT code and VASP agreed within 0.05 eV on a centre and 1 point on a share nine times in ten, but another choice of orbitals often changes a share by 10 to 60% of itself, and typically moves a centre by 0.1 eV, or by 0.3 for an early metal's d and 0.7 for a metal's p."}, "notes": ["Our DFT code projects the states on free atoms' orbitals, made orthogonal by Löwdin's method, and our own script averages over energy, so counts and shares are approximate."], "caution": "The crystal's structure or ground state is in some doubt; see the notes after the results.", "structure": {"cell": {"a": 5.864, "c": 25.166}, "sites": [["Ba", "1a", 0, 0, 0], ["Ba", "2g", 0, 0, 0.2684], ["Sr", "1c", 0.5, 0.5, 0], ["Sr", "1d", 0.5, 0.5, 0.5], ["Sr", "2h", 0.5, 0.5, 0.273], ["Sr", "4i", 0, 0.5, 0.1353], ["Sr", "4i", 0, 0.5, 0.404], ["In", "1b", 0, 0, 0.5]], "relaxed_in": "r²SCAN", "starting_structure": "a calculated one from the Alexandria database"}, "values": {"filled_shells": null, "shares_at_the_fermi_level_percent": null}, "ground_state": {"method": "r²SCAN", "program": "our DFT code", "energy_above_hull_meV_per_atom": 41, "magnetic_order": "antiferromagnetic"}, "notes_on_the_results": {"notes": ["A run for this analysis departs from the ground state's: the energy differs by over 25 meV per atom and a moment differs by 0.19 μB. So one of the two isn't converged, or they are in different states. For that reason its figures, which follow, don't count as the crystal's values. Filled states per atom, of the shells that this analysis covers, with their centre, and in brackets their mean energies around the 10% and the 90% mark: Ba 5p, 6.0 electrons at −14.70 eV (−14.73 to −14.65); In 5s, 1.7 electrons at −4.83 eV (−5.26 to −2.46); In 5p, 3.7 electrons at −0.87 eV (−2.06 to −0.19). Energies are from the Fermi level, and states are counted down to −17 eV. A shell may have gaps between its marks, and a little weight in a distant band can pull either one far out.", "A run for this analysis departs from the ground state's: the energy differs by over 25 meV per atom and a moment differs by 0.19 μB. So one of the two isn't converged, or they are in different states. For that reason its figures, which follow, don't count as the crystal's values. States at the Fermi level, per eV and per atom of each element: Ba 5d 0.422, Sr 4d 0.259, In 5s 0.010 and In 5p 0.283. So the states there are 23% Ba 5d, 55% Sr 4d, 5% In 5p and 17% in other orbitals. The d shells of Ba and Sr are wide enough to take in part of their neighbours' states, so their shares can be too high. All the states, of both spins, per eV and atom: 0.351 at the Fermi level. Below it they average 1.107 over 0.3 eV and 0.897 over 1.5 eV, and above it 1.256 and 1.618. Averaged over about 0.1 eV, the curve that gives those means has 1.107 at its own Fermi level, so the figures at the Fermi level depend much on how the states are smeared and sampled. Within 1.5 eV of the Fermi level, and averaged over about 0.1 eV, that density is highest (2.03) at +0.75 eV. It is lowest (0.54) at the lower end of that range.", "The remaining notes are on the crystal's structure and ground state.", "DFT often gives a metal weak moments that the real one lacks, so this one's may not be real."]}, "run_times": {"this_property": ["Our DFT code, r²SCAN single point with density of states, 8 runs (32 atoms, 363-point k-mesh for the density of states, spin-polarised): from 26 min (108 k-points) to 47 min (243 k-points) on 16 vCPUs (AMD EPYC), summing to 4.7 h.", "Of these, the runs added for the analysis of the shells (methods run: r²SCAN) used 38 vCPU-hours.", "Of these, the runs added for the analysis of the Fermi level (methods run: r²SCAN) used 37 vCPU-hours.", "A calculation may also rest on runs that weren't added for it."]}}